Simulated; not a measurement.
{"formula": "BaGaO(BO3)", "space_group": "Pccn", "property": "relaxed structure and formation energy", "method": {"name": "r²SCAN", "program": "dft", "known_error": "On oxides and halides in our tests, it missed measured formation enthalpies by 0.07 eV per atom and volumes by 1% on average. Its competing phases and elements may have used any of our builds. Put on one zero, their energies agreed within 0.13 meV per atom in nine of ten, but about one magnetic run in fifty ended in another state."}, "notes": ["A learned potential took the relaxation's first steps, and DFT finished it. No distortion of lower symmetry was looked for, except any that an order of spins or orbitals brings, so the crystal may be unstable against one.", "The hull is built from a list of measured and predicted phases of these elements, in the same method. Most of those were relaxed by a learned potential and then loosely by DFT, which in a few left the potential's cell as it was.", "A label such as O1 counts that element's sites, in the structure's order.", "The formation energy is relative to bcc Ba, α-Ga, α-rhombohedral B and O₂ molecules.", "Our list of phases has no other structure of this formula, so none was compared.", "The gap in r²SCAN is typically 20 to 30% too narrow, by our tests."], "values": {"formation_energy_eV_per_atom": -2.677, "energy_above_hull_meV_per_atom": 2, "cohesive_energy_eV_per_atom": 5.88, "band_gap_eV": 4.62, "gap_is_direct": true, "least_direct_gap_eV": 4.62, "density_g_per_cm3": 4.26, "volume_Å3_per_atom": 15.69, "magnetic_order": "none", "dimensions_of_bonding": 3, "is_polar": false, "nearest_neighbours_Å": {"B–O": 1.36, "Ga–O": 1.83, "Ba–O": 2.62}, "neighbours": {"Ba": "8 O at 2.62 to 3.12 Å", "Ga": "4 O (2 at 1.83, 1 at 1.84 and 1 at 1.86 Å) [GaO₄ tetrahedron]", "B": "3 O (1 at 1.36 and 2 at 1.39 Å)", "O1 and O2": "1 B at 1.39 Å, 1 Ga at 1.83 to 1.86 Å (B–O–Ga 127 to 129°) and 1 Ba at 2.62 to 2.66 Å", "O3": "1 B at 1.36 Å and 4 Ba at 2.68 to 3.12 Å", "O4": "2 Ga at 1.83 and 1.84 Å (108° apart) and 2 Ba at 2.78 and 3.03 Å"}, "shortest_distances_of_other_pairs_Å": {"Ga–Ga": 2.97, "Ba–B": 3.21, "Ba–Ga": 3.45, "Ba–Ba": 3.9}, "lowest_mixture_of_other_formulas": [{"formula": "BaGa2O4", "space_group": "Cmc2_1", "share_of_atoms": 0.5, "formation_energy_eV_per_atom": -2.454, "structure_is_by_analogy": true}, {"formula": "BaB2O4", "space_group": "P2_1/c", "share_of_atoms": 0.5, "formation_energy_eV_per_atom": -2.903, "structure_is_from": "our own calculations"}], "energy_above_that_mixture_meV_per_atom": 2}, "structure": {"cell": {"a": 9.36, "b": 15.805, "c": 5.94}, "sites": [["Ba", "8e", 0.1146, 0.1458, 0.1218], ["Ga", "8e", 0.2439, 0.5559, 0.1266], ["B", "8e", 0.0266, 0.6435, 0.8698], ["O", "8e", 0.0848, 0.6211, 0.0764], ["O", "8e", 0.0968, 0.6237, 0.6712], ["O", "8e", 0.1014, 0.1847, 0.6359], ["O", "8e", 0.2238, 0.0105, 0.8779]], "relaxed_in": "r²SCAN", "before_relaxation": {"source": "a guess, made by putting other elements into another crystal's structure, and relaxing or resizing it with learned potentials", "space_group": "Pccn", "cell": {"a": 9.331, "b": 15.916, "c": 5.961}, "sites": [["Ba", "8e", 0.1146, 0.1464, 0.1169], ["Ga", "8e", 0.2436, 0.5556, 0.1297], ["B", "8e", 0.0258, 0.643, 0.8737], ["O", "8e", 0.0839, 0.6209, 0.0797], ["O", "8e", 0.0967, 0.6231, 0.6762], ["O", "8e", 0.1026, 0.1839, 0.6332], ["O", "8e", 0.2226, 0.0096, 0.881]]}}, "notes_on_the_results": {"notes": ["Through its 8 O, Ba shares faces with 2 Ba, edges with 3 Ba, 1 Ga and 2 B, and corners with 2 Ba, 4 Ga and 2 B. Through its 4 O, Ga shares an edge with 1 Ba, and corners with 4 Ba, 2 Ga (Ga–O–Ga 108°) and 2 B. Through its 3 O, B shares edges with 2 Ba, and corners with 2 Ba and 2 Ga.", "The BaB₂O₄ in the mixture lies 8 meV per atom below a measured form, which is in space group R3c (COD 2015570).", "The relaxed crystal is itself among the listed phases, one built by analogy with a form of SrGaBO₄.", "No moments survive from a start with parallel spins.", "The band gap is direct, at Γ."]}, "run_times": {"relaxation_and_ground_state": ["The learned potential PET-MAD, first guess at the structure, which DFT may not use (56 atoms): 27 s on 4 vCPUs (AMD EPYC).", "r²SCAN single point, 2 runs (56 atoms): 20 s (12 k-points, spin-polarised) and 27 s (48 k-points) on 16 vCPUs (AMD EPYC).", "r²SCAN relaxation (56 atoms, 12 k-points, 6 steps): 19 s on 16 vCPUs (AMD EPYC).", "r²SCAN single point with band energies, 2 runs (56 atoms, 12 k-points): 13 s (bands at 4 k-points) and 41 s (bands at 39 k-points) on 16 vCPUs.", "Together these used 34 vCPU-minutes."]}}